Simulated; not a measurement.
{"formula": "LaPd2Al5", "space_group": "Immm", "property": "orbital make-up of the electronic states", "method": {"name": "r²SCAN, with Löwdin's projections of the states", "program": "our DFT code", "known_error": "In our tests on 61 crystals, our DFT code and VASP agreed within 0.05 eV on a centre and 1 point on a share nine times in ten, but another choice of orbitals often changes a share by 10 to 60% of itself, and typically moves a centre by 0.1 eV, or by 0.3 for an early metal's d and 0.7 for a metal's p."}, "notes": ["Our DFT code projects the states on free atoms' orbitals, made orthogonal by Löwdin's method, and our own script averages over energy, so counts and shares are approximate.", "A shell's centre is the mean energy of the middle 80% of its filled states, over all its element's atoms, and its marks are the means around their 10% and 90% points. Its count includes its share of the bonds, so a formally empty shell has one too.", "Energies are from the Fermi level, and states are counted down to −12 eV, or −17 for La 5d and Al 3p. A shell may have gaps between its marks, so its centre is a mean and needn't be a level. Weight in a distant band can pull a mark far out, and the centre too.", "Densities of states are of both spins, and are converged to about 5%, except beside narrow peaks and in dips. Those at the Fermi level are averaged over about 0.1 eV, so beside a steep edge they take in its tail.", "The rest of the states lies in shells that aren't named, such as most elements' outer s, or in no orbital, as between the atoms. Most metals' empty p shells aren't projected on, so their neighbours' counts and shares take in part of that weight.", "The d shell of La is wide enough to take in part of the neighbours' states, so its weight in the filled states and at the Fermi level can be too high.", "The f shell of La is empty in the free atom, so its count is mixed in from other states, and its weight in the filled states and at the Fermi level depends much on the projection."], "structure": {"cell": {"a": 4.135, "b": 7.241, "c": 9.926}, "sites": [["La", "2a", 0, 0, 0], ["Pd", "4j", 0.5, 0, 0.2595], ["Al", "2d", 0.5, 0, 0.5], ["Al", "8l", 0, 0.1882, 0.3495]], "relaxed_in": "r²SCAN", "starting_structure": "a calculated one, made by putting other elements into a structure from the Materials Project or the Crystallography Open Database and relaxing it with the learned potential PET-OMat"}, "values": {"filled_shells": {"La 5d": {"electrons_per_atom": 2.1, "centre_eV": -2.34, "lower_mark_eV": -6.0, "upper_mark_eV": -0.5}, "La 4f": {"electrons_per_atom": 0.2, "centre_eV": -1.62, "lower_mark_eV": -4.8, "upper_mark_eV": -0.2}, "Pd 4d": {"electrons_per_atom": 9.3, "centre_eV": -4.37, "lower_mark_eV": -5.6, "upper_mark_eV": -2.7}, "Al 3p": {"electrons_per_atom": 2.1, "centre_eV": -3.44, "lower_mark_eV": -7.4, "upper_mark_eV": -0.7}}, "states_at_the_fermi_level_per_eV_per_atom": 0.3, "mean_states_per_eV_per_atom_in_ranges_from_the_fermi_level": {"−1.5 to 0 eV": 0.41, "−0.3 to 0 eV": 0.29, "0 to 0.3 eV": 0.3, "0 to 1.5 eV": 0.32}, "shares_at_the_fermi_level_percent": {"Al 3p": 50, "La 5d": 20, "Pd 4d": 12, "La 4f": 4, "the rest": 15}, "states_at_the_fermi_level_per_eV_per_atom_of_its_element": {"La 5d": 0.48, "La 4f": 0.091, "Pd 4d": 0.14, "Al 3p": 0.24}}, "ground_state": {"method": "r²SCAN", "program": "our DFT code", "energy_above_hull_meV_per_atom": 0, "magnetic_order": "none"}, "notes_on_the_results": {"notes": ["Within 1.5 eV of the Fermi level the density of states, per eV and atom and averaged over about 0.1 eV, is highest (0.56) at −1.40 eV. Within 1.5 eV of the Fermi level it is lowest (0.26) at +1.05 eV."]}, "run_times": {"this_property": ["Our DFT code, r²SCAN single point with density of states (8 atoms, 10×10×10 k-mesh, 18×18×18 k-mesh for the density of states): 36 s on 16 vCPUs (AMD EPYC)."]}}